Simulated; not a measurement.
{"material": "amorphous SiO₂/largely crystalline HfO₂ with an oxide layer of 50% Al and 50% Eu", "family": "dipole layers between amorphous silica and largely crystalline hafnia", "design": {"dopant": "Eu", "codopant": "Al", "share": 50}, "added_cations_1e14_per_cm2": {"Al": 3.63, "Eu": 3.63}, "method": "Learned potentials made this structure. NEP89 quenched the two films, and PET-MAD relaxed them, and then, with every mass set to 25 u, melted the middle of the stack at 5000 K, held it at 3200 K for 4.5 ps, cooled it to 1400 K in 9 ps and then to 100 K, and relaxed it. r²SCAN in VASP at 420 eV (PAW, Γ point, dipole correction) then relaxed it for up to 12 steps, towards 0.12 eV/Å. Atoms tagged 0 stayed where the potentials put them, and those tagged 2 moved as one body. A threshold shift is the vacuum step of a blank, which is the same stack with a layer of HfO₂, less this stack's. The learned potential is poor for open 4f shells, so it melted Y in place of Eu, and only the DFT relaxation tells the two apart. There Eu is trivalent, with its 4f electrons held in the core, so their levels are left out of the gap. Our DFT code has no PAW file of Eu, Gd or Yb with 4f in the core, so VASP calculated these cells. The undoped ones are our DFT code's.", "check_against_measurements": "This method missed its check: for six elements, differences between mean shifts were 0.32 V off, where 0.25 was allowed and predicting no change gives 0.44. That supports a large change's direction, and not its size. The other quantities are unchecked. Measured with Al alone, in other stacks: +40 mV for each 10¹⁴/cm² (Suarez-Segovia et al., IEEE Electron Device Letters), and +0.12 V for 0.56 nm of its oxide (Zheng et al., IEEE Transactions on Electron Devices, 2022). No measured shift was compared for Eu.", "limits": "There is no silicon channel, gate metal or fixed charge, and the layer was put at the interface by hand. The potentials have no explicit long-range electrostatics. PET-MAD's energies favour large dipoles more than r²SCAN's do, so it probably exaggerates differences between layers. The slab's free faces can set its gap. The melt's height is fixed by an assumed volume for each oxide, which the added thickness mostly repeats.", "note": "This is one small glass. Its step scatters from glass to glass by 0.6 to 1.2 V, depending on the layer, so only the mean of many is a prediction. A state's shares are of its weight inside VASP's PAW spheres, and another division would give other shares.", "zero_of_the_shifts": "The blank only adds HfO₂ to HfO₂, which should shift nothing, yet its vacuum step lies 0.26 ± 0.05 V from that of the stack with no layer, for an unknown cause. So the zero of these shifts is unsure by about that much, and those from the blank were mostly more negative than the measured ones. This layer's mean shift is negative from the blank and positive from the stack with no layer, so the calculation doesn't show which way it moves a threshold.", "threshold_shift_of_all_cells_V": {"mean": -0.202, "standard_error": 0.072, "cells": 128, "mean_from_the_stack_with_no_layer": 0.062}, "r2SCAN": {"vacuum_step_hafnia_less_silica_eV": -0.832, "slab_gap_eV": 4.405, "highest_filled_state_shares": {"O": 0.9, "Si": 0.0, "Hf": 0.08, "Al": 0.0, "Eu": 0.03}, "lowest_empty_state_shares": {"O": 0.15, "Si": 0.0, "Hf": 0.84, "Al": 0.0, "Eu": 0.01}, "threshold_shift_V": -0.795, "largest_force_left_eV_per_angstrom": 0.089, "dopants": {"Al": {"effective_coordination_number": 3.83, "oxygen_bond_angstrom": 1.765, "share_of_its_oxygens_on_Si": 0.6, "share_of_its_oxygens_on_Hf": 0.4}, "Eu": {"effective_coordination_number": 5.34, "oxygen_bond_angstrom": 2.316, "share_of_its_oxygens_on_Si": 0.14, "share_of_its_oxygens_on_Hf": 0.76}}, "Si_O_Si_bridges": 42, "oxygens_on_one_Si": 12, "O_O_bonds": 0}, "structure_from_the_learned_potentials": {"cell_angstrom": [10.5, 10.5, 29.0], "elements": "O O O Si O Si Si Si O O O O O O Si O Si Si O O O O O O Si O Si O O Si Si Si O Si O O O Si Si O O O O O O O O Si O O O Si O Si O O O O O O Si O Si O Si O Si O Si O Si O O O O O O O Hf O O O O O O Hf Hf Hf O Hf O Hf O O Hf O O O O O O O O O O Hf O O Hf O O O O Hf O Hf Hf O O O O Hf O Hf O O Hf O O O Hf Hf O O Hf Hf Hf Hf O Hf Hf O O Hf Al O Eu O O O Al O Al Al O O O Eu O O O Eu Eu O", "tags": "10100011111111100111100011000101010111110011101110101110000000100111000011211211212212221111122212121121122211221111222221211221111121222221222111111111111111111111", "positions_angstrom": [[5.79, 8.035, 11.502], [4.009, 0.845, 5.811], [3.139, 9.718, 11.496], [4.506, 9.771, 5.926], [3.148, 3.468, 6.279], [2.521, 4.906, 6.875], [3.455, 5.07, 9.826], [8.43, 3.021, 9.174], [5.499, 0.022, 12.367], [8.215, 4.601, 12.658], [10.376, 3.416, 13.153], [10.123, 8.772, 12.862], [10.329, 5.55, 11.594], [8.125, 7.149, 12.531], [2.9, 0.414, 14.518], [4.399, 2.02, 8.171], [7.486, 9.611, 6.118], [5.118, 2.514, 9.545], [3.374, 1.188, 13.168], [4.452, 1.513, 10.646], [7.831, 9.7, 11.906], [7.993, 0.663, 5.976], [10.472, 0.589, 6.361], [8.596, 8.468, 5.703], [6.32, 9.564, 11.397], [6.691, 5.775, 10.784], [9.773, 7.464, 6.259], [3.448, 8.718, 5.215], [9.188, 4.302, 8.389], [4.048, 0.51, 11.839], [3.411, 1.947, 6.874], [7.199, 5.818, 12.338], [0.634, 7.739, 5.37], [9.578, 4.098, 11.913], [2.069, 1.305, 7.532], [1.068, 7.526, 9.943], [1.852, 7.061, 12.388], [8.889, 8.476, 11.913], [4.928, 8.836, 14.99], [6.772, 2.778, 9.388], [2.666, 6.396, 6.167], [0.243, 10.16, 8.756], [9.267, 8.42, 10.315], [4.51, 3.903, 10.104], [5.015, 7.744, 16.238], [9.349, 5.873, 6.186], [6.026, 9.894, 9.821], [1.193, 6.348, 11.091], [1.987, 5.043, 10.491], [8.902, 1.745, 8.255], [6.416, 5.166, 15.838], [9.834, 4.478, 6.9], [4.072, 6.377, 10.542], [5.598, 4.511, 14.557], [9.144, 3.167, 10.651], [1.863, 9.152, 7.055], [10.144, 7.732, 7.836], [6.03, 9.548, 5.345], [9.42, 3.087, 6.095], [0.948, 4.583, 7.049], [9.185, 1.55, 6.654], [3.348, 5.159, 8.232], [5.576, 6.889, 10.393], [7.209, 9.273, 7.68], [2.166, 7.961, 5.941], [4.049, 4.255, 14.927], [10.465, 8.527, 9.217], [5.919, 5.547, 13.313], [1.078, 0.036, 7.416], [4.611, 9.432, 7.524], [5.838, 8.989, 8.478], [5.655, 7.423, 8.867], [6.038, 3.109, 17.958], [3.11, 7.846, 19.971], [1.7, 4.385, 23.733], [0.352, 6.007, 18.021], [5.836, 7.87, 20.171], [4.138, 0.876, 23.783], [9.834, 0.867, 18.643], [8.402, 0.85, 20.057], [1.735, 2.638, 21.776], [9.223, 4.104, 16.138], [1.698, 0.885, 23.729], [6.951, 7.88, 23.733], [8.482, 9.986, 17.9], [5.576, 4.379, 22.259], [0.328, 4.382, 22.257], [8.244, 6.128, 23.357], [0.568, 4.336, 20.036], [7.16, 2.599, 19.641], [6.455, 1.01, 16.566], [1.805, 6.191, 19.614], [6.001, 6.232, 18.151], [4.141, 4.378, 23.783], [5.576, 0.877, 22.26], [9.389, 0.881, 23.785], [0.354, 7.387, 15.376], [1.737, 9.63, 21.775], [3.302, 9.445, 18.021], [9.392, 4.38, 23.783], [0.627, 0.934, 20.199], [0.64, 7.853, 20.065], [9.708, 2.633, 21.967], [9.822, 9.855, 15.556], [8.373, 4.625, 19.35], [8.242, 9.628, 23.359], [9.712, 9.633, 21.969], [4.459, 2.628, 21.97], [7.242, 9.605, 19.614], [3.41, 3.059, 17.507], [6.986, 6.13, 21.774], [9.71, 6.13, 21.964], [3.088, 0.981, 19.56], [4.552, 4.508, 18.49], [5.901, 9.417, 18.172], [9.944, 4.211, 18.164], [8.241, 2.63, 23.36], [4.461, 9.627, 21.967], [6.987, 9.624, 21.776], [6.951, 4.382, 23.73], [1.7, 7.879, 23.727], [7.308, 2.83, 16.221], [1.737, 6.127, 21.771], [7.802, 10.096, 15.932], [1.295, 4.064, 15.55], [4.461, 6.128, 21.967], [0.325, 0.884, 22.26], [5.886, 0.993, 19.926], [2.225, 1.616, 15.382], [5.859, 4.39, 20.143], [1.996, 9.61, 19.616], [1.993, 2.616, 19.648], [9.392, 7.878, 23.78], [0.597, 9.82, 18.177], [0.328, 7.879, 22.255], [5.579, 7.877, 22.26], [2.992, 6.127, 23.355], [2.991, 2.629, 23.358], [4.141, 7.877, 23.784], [7.252, 6.243, 19.765], [2.992, 9.626, 23.357], [6.984, 2.628, 21.777], [6.948, 0.879, 23.73], [4.484, 7.904, 18.479], [6.529, 6.789, 16.489], [4.083, 10.238, 15.428], [9.894, 8.053, 17.525], [4.101, 8.206, 13.788], [1.861, 9.689, 14.053], [0.614, 2.493, 18.063], [0.256, 8.888, 14.475], [8.558, 2.451, 18.08], [2.78, 8.508, 12.72], [2.857, 3.348, 15.828], [7.99, 7.711, 16.44], [3.134, 4.29, 19.879], [3.358, 6.137, 18.126], [4.65, 0.758, 17.891], [6.352, 3.09, 14.493], [6.457, 9.255, 14.728], [8.356, 7.828, 19.402], [0.018, 2.259, 15.019], [10.438, 5.45, 14.71], [8.56, 1.502, 15.353]]}, "structure_after_r2SCAN": {"cell_angstrom": [10.5, 10.5, 29.0], "elements": "O O O Si O Si Si Si O O O O O O Si O Si Si O O O O O O Si O Si O O Si Si Si O Si O O O Si Si O O O O O O O O Si O O O Si O Si O O O O O O Si O Si O Si O Si O Si O Si O O O O O O O Hf O O O O O O Hf Hf Hf O Hf O Hf O O Hf O O O O O O O O O O Hf O O Hf O O O O Hf O Hf Hf O O O O Hf O Hf O O Hf O O O Hf Hf O O Hf Hf Hf Hf O Hf Hf O O Hf Al O Eu O O O Al O Al Al O O O Eu O O O Eu Eu O", "tags": "10100011111111100111100011000101010111110011101110101110000000100111000011211211212212221111122212121121122211221111222221211221111121222221222111111111111111111111", "positions_angstrom": [[5.841, 8.064, 11.483], [4.009, 0.845, 5.811], [3.039, 9.811, 11.405], [4.506, 9.771, 5.926], [3.148, 3.468, 6.279], [2.521, 4.906, 6.875], [3.473, 5.103, 9.83], [8.421, 3.029, 9.157], [5.415, 0.053, 12.308], [8.256, 4.705, 12.654], [10.434, 3.457, 13.026], [10.154, 8.955, 12.749], [10.314, 5.609, 11.529], [8.204, 7.249, 12.531], [2.88, 0.664, 14.392], [4.399, 2.02, 8.171], [7.486, 9.611, 6.118], [5.134, 2.557, 9.508], [3.321, 1.366, 13.002], [4.47, 1.558, 10.582], [7.811, 9.797, 11.851], [7.993, 0.663, 5.976], [10.472, 0.589, 6.361], [8.596, 8.468, 5.703], [6.292, 9.614, 11.375], [6.795, 5.844, 10.722], [9.773, 7.464, 6.259], [3.448, 8.718, 5.215], [9.188, 4.302, 8.389], [3.988, 0.578, 11.741], [3.411, 1.947, 6.874], [7.263, 5.932, 12.288], [0.634, 7.739, 5.37], [9.579, 4.142, 11.861], [2.069, 1.305, 7.532], [1.081, 7.575, 9.926], [1.788, 7.141, 12.392], [8.893, 8.595, 11.859], [4.907, 9.088, 14.818], [6.773, 2.816, 9.323], [2.666, 6.396, 6.167], [0.243, 10.16, 8.756], [9.239, 8.446, 10.268], [4.54, 3.945, 10.078], [4.977, 8.02, 16.07], [9.349, 5.873, 6.186], [5.998, 9.92, 9.797], [1.192, 6.401, 11.072], [2.007, 5.099, 10.499], [8.902, 1.745, 8.255], [6.414, 5.47, 15.668], [9.834, 4.478, 6.9], [4.108, 6.392, 10.561], [5.529, 4.8, 14.442], [9.099, 3.191, 10.636], [1.863, 9.152, 7.055], [10.144, 7.732, 7.836], [6.03, 9.548, 5.345], [9.42, 3.087, 6.095], [0.948, 4.583, 7.049], [9.185, 1.55, 6.654], [3.348, 5.159, 8.232], [5.609, 6.905, 10.393], [7.209, 9.273, 7.68], [2.166, 7.961, 5.941], [3.983, 4.631, 14.842], [10.458, 8.546, 9.202], [5.913, 5.764, 13.171], [1.078, 0.036, 7.416], [4.611, 9.432, 7.524], [5.838, 8.989, 8.478], [5.655, 7.423, 8.867], [5.949, 3.47, 17.745], [3.031, 8.212, 19.743], [1.627, 4.765, 23.485], [0.359, 6.306, 17.825], [5.751, 8.242, 19.94], [4.066, 1.256, 23.535], [9.746, 1.243, 18.456], [8.305, 1.221, 19.848], [1.662, 3.018, 21.528], [9.172, 4.434, 15.947], [1.626, 1.265, 23.482], [6.879, 8.259, 23.486], [8.421, 10.352, 17.715], [5.504, 4.759, 22.012], [0.256, 4.762, 22.01], [8.172, 6.508, 23.11], [0.489, 4.653, 19.803], [7.062, 2.955, 19.418], [6.438, 1.342, 16.419], [1.768, 6.545, 19.385], [5.93, 6.572, 17.954], [4.069, 4.758, 23.536], [5.504, 1.257, 22.013], [9.317, 1.261, 23.538], [0.304, 7.722, 15.271], [1.664, 10.01, 21.528], [3.214, 9.778, 17.801], [9.32, 4.76, 23.535], [0.539, 1.34, 19.975], [0.566, 8.222, 19.786], [9.635, 3.013, 21.72], [9.782, 10.28, 15.347], [8.3, 5.048, 19.069], [8.17, 10.008, 23.111], [9.64, 10.013, 21.722], [4.387, 3.008, 21.722], [7.152, 9.982, 19.385], [3.297, 3.422, 17.382], [6.914, 6.51, 21.526], [9.638, 6.51, 21.716], [2.984, 1.337, 19.367], [4.484, 4.872, 18.303], [5.834, 9.757, 17.932], [9.881, 4.568, 17.946], [8.169, 3.01, 23.112], [4.389, 10.007, 21.72], [6.915, 10.004, 21.529], [6.878, 4.762, 23.482], [1.628, 8.258, 23.479], [7.264, 3.17, 16.046], [1.665, 6.506, 21.523], [7.739, 10.439, 15.771], [1.255, 4.368, 15.374], [4.389, 6.508, 21.719], [0.253, 1.263, 22.012], [5.806, 1.357, 19.698], [2.306, 1.899, 15.279], [5.794, 4.757, 19.921], [1.932, 9.982, 19.388], [1.92, 2.992, 19.406], [9.32, 8.258, 23.532], [0.543, 10.25, 17.961], [0.256, 8.259, 22.007], [5.507, 8.257, 22.012], [2.92, 6.507, 23.108], [2.919, 3.009, 23.111], [4.069, 8.257, 23.536], [7.177, 6.623, 19.544], [2.92, 10.006, 23.11], [6.912, 3.008, 21.53], [6.876, 1.258, 23.482], [4.416, 8.262, 18.262], [6.498, 7.102, 16.316], [4.083, 10.487, 15.256], [9.876, 8.38, 17.435], [4.055, 8.407, 13.658], [1.83, 9.928, 13.971], [0.527, 2.83, 17.802], [0.209, 9.209, 14.377], [8.482, 2.822, 17.898], [2.668, 8.656, 12.677], [2.802, 3.675, 15.687], [7.934, 8.054, 16.296], [3.056, 4.67, 19.682], [3.308, 6.493, 17.928], [4.537, 1.137, 17.633], [6.204, 3.346, 14.375], [6.432, 9.53, 14.568], [8.265, 8.216, 19.243], [-0.008, 2.45, 14.994], [10.428, 5.78, 14.444], [8.43, 1.836, 15.14]]}, "run_times": ["melt and quench of 2 cells with the learned potential PET-MAD, 64 runs (164 atoms): 2,429 to 6,359 s each on 4 vCPUs (AMD EPYC, Intel Xeon).", "r²SCAN relaxation in VASP, 128 runs (164 atoms): 1,006 to 4,947 s each on 16 vCPUs (AMD EPYC, Intel Xeon).", "HSE06 single point in VASP, 4 runs (164 atoms): 1,212 to 1,855 s each on 16 vCPUs (AMD EPYC)."]}